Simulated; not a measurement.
{"formula": "MgGa2TeSe3", "space_group": "P1", "property": "relaxed structure and formation energy", "method": {"name": "r²SCAN+rVV10", "program": "dft", "known_error": "On compounds with a large volume per atom in our tests, it missed measured formation enthalpies by 0.06 eV per atom and volumes by 1.7% on average. Its competing phases and elements may have used one too. Put on one zero, their energies agreed within 0.13 meV per atom in nine of ten, but about one magnetic run in fifty ended in another state."}, "notes": ["A learned potential took the relaxation's first steps, and DFT finished it. No distortion of lower symmetry was looked for, except any that an order of spins or orbitals brings, so the crystal may be unstable against one.", "The values with spin–orbit coupling rest on a further run, with no atom moved. All the others leave it out.", "The hull is built from a list of measured and predicted phases of these elements, in the same method. Most of those were relaxed by a learned potential and then loosely by DFT, which in a few left the potential's cell as it was.", "A label such as Ga1 counts that element's sites, in the structure's order.", "Our list of phases has no other structure of this formula, so none was compared.", "The gap in r²SCAN+rVV10 is typically 20 to 30% too narrow, by our tests.", "With spin–orbit coupling a gap in r²SCAN+rVV10 is usually too narrow, so it needn't be nearer the real one than the gap without."], "values": {"formation_energy_eV_per_atom": -0.826, "energy_above_hull_meV_per_atom": 23, "cohesive_energy_eV_per_atom": 3.47, "band_gap_eV": 2.22, "gap_is_direct": true, "least_direct_gap_eV": 2.22, "density_g_per_cm3": 4.67, "volume_Å3_per_atom": 26.81, "magnetic_order": "none", "formation_energy_with_spin_orbit_eV_per_atom": -0.823, "band_gap_with_spin_orbit_eV": 2.1, "least_direct_gap_with_spin_orbit_eV": 2.1, "dimensions_of_bonding": 3, "is_polar": true, "nearest_neighbours_Å": {"Ga–Se": 2.42, "Mg–Se": 2.58, "Ga–Te": 2.6}, "neighbours": {"Mg": "3 Se (2 at 2.58 and 1 at 2.59 Å) and 1 Te at 2.79 Å [MgSe₃Te tetrahedron, angles 104 to 114°]", "Ga1 and Ga2": "3 Se at 2.42 to 2.43 Å and 1 Te at 2.60 Å [GaSe₃Te tetrahedron, angles 103 to 119°]", "Te": "2 Ga at 2.60 Å and 1 Mg at 2.79 Å", "Se1, Se2 and Se3": "2 Ga at 2.42 to 2.43 Å and 1 Mg at 2.58 to 2.59 Å"}, "shortest_distances_of_other_pairs_Å": {"Mg–Ga": 3.91, "Ga–Ga": 3.95}, "lowest_mixture_of_other_formulas": [{"formula": "Ga2TeSe2", "space_group": "I4_1md", "share_of_atoms": 0.714, "formation_energy_eV_per_atom": -0.6, "structure_is_from": "the Materials Project"}, {"formula": "MgSe", "space_group": "Fm-3m", "share_of_atoms": 0.286, "formation_energy_eV_per_atom": -1.473, "structure_is_from": "the Materials Project"}], "energy_above_that_mixture_meV_per_atom": 23}, "structure": {"cell": {"a": 5.793, "b": 5.902, "c": 6.788, "alpha": 114.2, "beta": 114.46, "gamma": 91.08}, "sites": [["Mg", "1a", 0, 0, 0], ["Ga", "1a", 0.2162, 0.741, 0.4792], ["Ga", "1a", 0.4719, 0.5121, 0.9875], ["Te", "1a", 0.5948, 0.1405, 0.7038], ["Se", "1a", 0.0963, 0.6036, 0.7213], ["Se", "1a", 0.3761, 0.402, 0.2564], ["Se", "1a", 0.8447, 0.8723, 0.2533]], "relaxed_in": "r²SCAN+rVV10", "before_relaxation": {"source": "a calculated one from the Open Quantum Materials Database", "space_group": "P1", "cell": {"a": 5.88, "b": 5.966, "c": 6.88, "alpha": 113.8, "beta": 114.1, "gamma": 91.46}, "sites": [["Mg", "1a", 0, 0, 0], ["Ga", "1a", 0.2197, 0.7419, 0.4821], ["Ga", "1a", 0.4768, 0.5134, 0.9926], ["Te", "1a", 0.5982, 0.1425, 0.7077], ["Se", "1a", 0.1023, 0.6069, 0.7289], ["Se", "1a", 0.3757, 0.4007, 0.2594], ["Se", "1a", 0.8492, 0.8733, 0.2575]]}}, "notes_on_the_results": {"notes": ["Through its 1 Te and 3 Se, Mg shares corners with 8 Ga. Through its 1 Te and 3 Se, each Ga shares corners with 4 Mg and 4 Ga (Ga–Se/Te–Ga 107 to 110°).", "The formation energy is relative to hcp Mg, α-Ga, trigonal Te and trigonal Se.", "No moments survive from a start with parallel spins.", "The band gap is direct, at Γ."]}, "run_times": {"relaxation_and_ground_state": ["The learned potential PET-MAD, first guess at the structure, which DFT may not use (7 atoms): 12 s on 4 vCPUs (AMD EPYC).", "r²SCAN+rVV10 single point, 2 runs (7 atoms): 6 s (36 k-points) and 28 s (4×4×4 k-mesh, spin-polarised) on 4 vCPUs (AMD EPYC).", "r²SCAN+rVV10 single point (7 atoms, 280 k-points): 24 s on 16 vCPUs (AMD EPYC).", "r²SCAN+rVV10 relaxation (7 atoms, 4×4×4 k-mesh, 5 steps): 14 s on 16 vCPUs (AMD EPYC).", "r²SCAN+rVV10 single point with band energies (7 atoms, 4×4×4 k-mesh, bands at 196 k-points): 18 s on 16 vCPUs (AMD EPYC).", "r²SCAN+rVV10 single point with band energies (7 atoms, 4×4×4 k-mesh, bands at 7 k-points): 8 s on 4 vCPUs (AMD EPYC).", "r²SCAN+rVV10+SOC single point with band energies, 2 runs (7 atoms, 36 k-points): 11 s (bands at 11 k-points) and 16 s (with a search for the band edges over many further k-points) on 16 vCPUs (AMD EPYC).", "Together these used 26 vCPU-minutes."]}}